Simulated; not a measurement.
{"formula": "Ba6Te3SeS2", "space_group": "C2/m", "property": "point defect", "of": {"defect": "N on Se's site"}, "method": {"name": "HSE06 supercell at one k-point, with the atoms held where r²SCAN+rVV10 left them after a search in PBEsol, and corrected for its size", "program": "VASP 6.6.1, with our DFT code for the band gap and the permittivities, and pydefect 0.10.1 for the correction"}, "notes": ["Charges from +3 to −1 were calculated, in a supercell of 48 atoms whose images lie 12.6 Å apart. There, at one mean-value k-point, away from Γ, VASP relaxed 19 defect structures with PBEsol, and then, with r²SCAN+rVV10, the best at each charge that the defect held. A relaxation stops, often at its first step in the second functional, once it is predicted to gain under 4 meV more in the first or 8 meV in the second, and that gain is counted. One that runs out of steps may have up to 50 meV left. The size correction (after Kumagai and Oba) uses a static permittivity of 12.1 to 12.3 by axis.", "Each charge's spin was chosen at a k-point that splits degenerate levels, and in PBEsol unless another came close there, so a higher one may be the true one. Only the nearest neighbours are listed, so longer bonds may be left out.", "The remaining notes are on the crystal's structure and ground state.", "The gap in r²SCAN+rVV10 is typically 20 to 30% too narrow, by our tests.", "With spin–orbit coupling a gap in r²SCAN+rVV10 is usually too narrow, so it needn't be nearer the real one than the gap without."], "caution": "Some of these results are doubtful; see the notes after them.", "structure": {"cell": {"a": 8.233, "b": 14.259, "c": 8.277, "beta": 109.37}, "sites": [["Ba", "4i", 0.2376, 0, 0.729], ["Ba", "8j", 0.246, 0.3306, 0.73], ["Te", "2a", 0, 0, 0], ["Te", "4g", 0, 0.3351, 0], ["Se", "2d", 0, 0.5, 0.5], ["S", "4h", 0, 0.167, 0.5]], "relaxed_in": "r²SCAN+rVV10", "starting_structure": "a calculated one from the Alexandria database"}, "values": {"host_band_gap_eV": 2.35, "stable_charges": [1, 0, -1], "transition_levels": [{"charges": "+1/0", "above_valence_band_eV": 0.47, "below_conduction_band_eV": 1.88}, {"charges": "0/-1", "above_valence_band_eV": 1.44, "below_conduction_band_eV": 0.91}]}, "ground_state": {"method": "r²SCAN+rVV10", "program": "our DFT code", "energy_above_hull_meV_per_atom": 26, "magnetic_order": "none"}, "notes_on_the_results": {"notes": ["VASP then ran HSE06 on three of the defect's structures and on the perfect cell, with the atoms held. Those are the states that were stable in r²SCAN or might become so, and the hybrid hasn't tested any other charge. The valence-band top is the perfect cell's highest level, moved by r²SCAN's step from its k-point to the true top, and the gap of 2.3 eV is HSE06's by our DFT code. These values leave out spin–orbit coupling, which narrows the ground state's gap by 0.23 eV.", "As the Fermi level rises through the gap, the defect's charge goes from +1 to 0, then −1. (+1/0) lies 0.47 eV above the valence-band top and 1.88 eV below the conduction-band bottom. (0/−1) lies 1.44 eV above the valence-band top and 0.91 eV below the conduction-band bottom.", "Counting from the valence-band top, the study from r²SCAN+rVV10's energies, in the same gap, has (+1/0) at 0.30 eV; (0/−1) at 1.31 eV.", "At a charge of −1, it has 6 Ba at 2.94 to 3.04 Å, where Se had 6 Ba at 3.32 Å. At a charge of 0, with one unpaired electron and 97% of the atoms' spin on one N, it has 6 Ba at 3.05 to 3.22 Å, where Se had 6 Ba at 3.32 Å. At a charge of +1, with two unpaired electrons and 95% of the atoms' spin on one N, it has 6 Ba at 3.21 to 3.38 Å, where Se had 6 Ba at 3.32 Å.", "At a charge of +3 and +1 at least one starting structure didn't settle, or rearranged the whole cell, and is left out."], "on_the_method": {"known_error": "Only two deep acceptors' levels were checked, which were 0.06 and 0.13 eV deeper than measured."}}, "run_times": {"this_property": ["Our DFT code, r²SCAN single point, 2 runs (12 atoms): 15 s (3×3×3 k-mesh) and 36 s (100 k-points) on 4 vCPUs (AMD EPYC).", "Our DFT code, r²SCAN single point with band energies, 3 runs (12 atoms, 3×3×3 k-mesh): from 11 s (bands at 47 k-points) to 21 s (bands at 75 k-points) on 16 vCPUs (AMD EPYC), summing to 43 s.", "Our DFT code, HSE06 single point with band energies (12 atoms, 3×3×3 k-mesh, bands at 3 k-points): 3.8 min on 16 vCPUs (Intel Xeon).", "Our DFT code, r²SCAN single point with band energies (12 atoms, 36 k-points, bands at 4 k-points): 29 s on 4 vCPUs (Intel Xeon).", "Our DFT code, r²SCAN DFPT Γ-point phonons, permittivity and Born charges with their ground state (12 atoms, 32 k-points, further k-points of its own for the field's response): 98 s on 16 vCPUs (Intel Xeon).", "pydefect, finite-size charge corrections, 22 runs: 2 to 4 s each on 4 vCPUs, summing to 54 s.", "Its runs, timed or not, include those on the perfect crystal, and the semilocal search for the defect's structures."]}}